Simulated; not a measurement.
{"what": "The least recoil energy that knocks Si off a surface, as in sputtering and in the ion step of plasma atomic layer etching", "surface": "a rearranged form of amorphous SiO₂ with free OH, then modified (added HF: 8 in the cell, or 5.5 per nm²)", "kick": "It's given to the Si atom, and not to the ligands that hang on it, along the outward normal.", "series": "Other records change the material, its ending, the modifier, its coverage, the kicked atoms or the angle.", "method": "Born–Oppenheimer molecular dynamics in plane-wave PAW DFT, with r²SCAN in VASP, a cutoff of 400 eV and no dipole correction. It has Γ alone, Gaussian smearing of 0.08 eV, whose free energy it follows, and the PAW files F, H, O and Si.", "search": "The kicked atoms are given one common velocity, and the rest start still, at 0 K. Velocity Verlet moves them on VASP's forces, with no thermostat and a time step that keeps each move under about 0.1 Å. As bonds stretch, the electrons are solved again from spin-polarised starts, and a lower state is taken. A trial near the threshold then goes back to about where that state became the lower. The energy that it still gains is added to the outward motion of the kicked atoms and their ligands. A trial ends once the leading atom has turned back, or has come clear, with whatever it carries, by 2.5 Å more than the covalent radii's sum and at least 4 Å, or by 0.8 Å less once it's over the whole slab and pulled by under 0.2 eV/Å. One that does neither in 1.6 ps or 700 steps, or that nears the slab's next image, counts as not leaving. One that is clear counts as leaving if it has energy to spare. That is its kinetic energy along the normal, less the binding that remains and the numerical drift of the total energy, of which a hot molecule, or one with atoms that weren't kicked, is charged only its rise's share. The binding comes from the slab and the fragment calculated apart, each neutral and as it stands. Kicks are tried until one that takes it off and one that doesn't lie within 6%. That assumes that a stronger kick never does less, which can fail where the atom runs into others or can take them with it. Where that seemed likely, a weaker kick was tried too.", "limits": "This is one site and one direction, and counts only the first flight. What leaves is taken to be neutral, and the electrons stay in their lowest state that was found. Their total spin is free to change, which a real flight may be too quick for, and would then cost more. There are no vibrations, which would spread the threshold, and no spin–orbit coupling, which would lower it for a heavy open-shell atom. It isn't the ion energy at which sputtering begins, since an ion passes on only part of its energy, and that has to be turned outwards.", "check_against_measurements": "Three thresholds in r²SCAN were checked against electron-beam damage. A threshold's largest part is the energy to free an atom, which was checked by 24 elements' cohesive energies, without zero-point or spin–orbit terms. In r²SCAN those are a mean of 0.36 eV (6%) off, and the differences between elements 0.51 eV (25%), of which 94% have the right sign. The three thresholds meet the marks that were set beforehand, and those differences miss theirs, of 20%. Neither check has a surface of this sort, so it's unchecked.", "slab": "F₈H₁₆O₅₈Si₂₉, over 145 Å². The slab was cut from a glass that the learned potential PET-MAD-S 1.6 quenched from the melt, and that r²SCAN+rVV10 relaxed to zero stress. Its lower part is held, and the cut bonds there are capped with H or OH. That potential chose which silanols to condense, and annealed the top, and r²SCAN+rVV10 then chose among several forms. This is one patch of 1.5 nm² of one glass, whose sites differ from each other and from other patches'. It has strained small rings, and hollows about 5 Å deep. Its two silanols are a vicinal pair, with no hydrogen bond. One top Si is strongly flattened, and may be unusually reactive. All that, and any count in its name, describes the surface as it was first made. A further search with nothing added, on learned potentials and then in DFT, found a rearranged form, which is the start here. Its energy against the first, in eV a cell, is -2.41 in r²SCAN+rVV10, -2.19 in RPBE and -2.13 in rev-vdW-DF2. Back bonds broken: 4 Si–O. New ones: 4 Si–O. Pairs of tetrahedra that share an edge, which may be unusually reactive: 1, against 0 at first. A real surface needn't have this form. The modified layer is the lowest, in r²SCAN+rVV10 in our DFT code, of those that learned potentials proposed after 9,241 trial structures. A plasma leaves a layer that is less ordered, and often thicker. Its lattice is r²SCAN+rVV10's, from our DFT code. Its free atoms were relaxed in r²SCAN in VASP, to a largest force of 0.04 eV/Å.", "threshold_in_r²SCAN": {"eV": 27.8, "between_eV": [27.2, 28.49], "found": "as the middle of those two kicks, to within 2.3%", "the_Si_leaves_just_above_it_as": "SiF"}, "the_kicked_atoms": {"about": "In r²SCAN, before the kick. Bonds are judged by distance, up to 1.25 times the covalent radii's sum, but none is counted between a compound's cations, and only one for an H on a non-metal. Bader's charges scatter by about 0.1 e between like atoms.", "kicked_mass_Da": 28.1, "depth_of_the_Si_under_the_highest_atom_Å": 2.1, "bonds_to_the_rest_Å": {"Si–O": [1.6, 1.61], "Si–F": [1.58, 1.59]}, "in_the_way": "Going straight, a kicked Si would pass 1.17 Å from F 102. They're 1.58 Å apart at rest, and their covalent radii sum to 1.68. So it probably has to squeeze past, and the threshold may not be a measure of its bonds alone.", "Bader_charges_e": {"the_kicked_Si": 3.26, "mean_of_the_atoms_that_hold_it": {"F": -0.83, "O": -1.61}}, "the_slab's_gap_on_these_k_points_eV": 6.5}, "frozen_removal_energy": {"about": "The energy to take the kicked atoms far away with every atom frozen, theirs and the slab's, as single points on the r²SCAN structure. The slab and the free atoms are each neutral, and each the lowest that a few starting spins led to. The other methods start from r²SCAN's electronic states, and only rVV10 has long-range dispersion. Nothing relaxes, so it's more than a desorption energy.", "eV": {"r²SCAN": 22.88, "r²SCAN+rVV10": 23.0, "PBEsol": 22.92, "RPBE": 21.02, "HSE06": 22.72}, "the_methods": "agree that it costs energy", "spread_eV": 1.97, "spread_%_of_r²SCAN's": 8.6, "moments_in_r²SCAN_μB": {"free Si": 2, "the slab that is left": 4.0}}, "trials_in_r²SCAN": [{"kick_eV": 25.97, "outcome": "the Si turned back", "others_that_flew_clear_and_were_taken_out": ["F, with 0.79 eV along the normal"], "after_fs": 195, "steps_calculated": 146, "highest_rise_of_its_centre_with_any_ligands_still_near_it_Å": 4.68, "gained_by_changes_of_spin_state_eV": 0.14, "drift_of_the_total_energy_%_of_the_kick": -1.7}, {"kick_eV": 27.2, "outcome": "the Si turned back", "others_that_flew_clear_and_were_taken_out": ["F, with 0.87 eV along the normal"], "after_fs": 181, "steps_calculated": 139, "highest_rise_of_its_centre_with_any_ligands_still_near_it_Å": 4.7, "gained_by_changes_of_spin_state_eV": 0.14, "drift_of_the_total_energy_%_of_the_kick": -0.9}, {"kick_eV": 28.49, "outcome": "SiF leaves", "others_that_flew_clear_and_were_taken_out": ["F, with 0.92 eV along the normal"], "after_fs": 133, "steps_calculated": 118, "highest_rise_of_its_centre_with_any_ligands_still_near_it_Å": 6.01, "kinetic_energy_along_the_normal_eV": 2.85, "binding_that_remains_eV": 0.49, "spare_eV": 2.47, "gained_by_changes_of_spin_state_eV": 0.14, "drift_of_the_total_energy_%_of_the_kick": -0.7}, {"kick_eV": 32.33, "outcome": "SiF leaves", "after_fs": 84, "steps_calculated": 86, "highest_rise_of_its_centre_with_any_ligands_still_near_it_Å": 4.99, "kinetic_energy_along_the_normal_eV": 6.65, "binding_that_remains_eV": 1.1, "spare_eV": 5.62, "gained_by_changes_of_spin_state_eV": 0.14, "drift_of_the_total_energy_%_of_the_kick": -0.3}], "least_energy_of_a_particle_that_could_give_the_kick": {"about": "By the kinematics of one elastic head-on collision, from the r²SCAN threshold. They hold only for one direct hit from behind the atom, as by an electron that has crossed a thin foil, and aren't thresholds for a plasma's ions.", "an_ion_eV": {"He": 63.8, "Ne": 28.6, "Ar": 28.7, "Kr": 37.0, "Xe": 48.0}, "an_electron_keV": 280.0}, "tests_of_the_method": {"The frozen removal energy in r²SCAN on a shifted 2×2 mesh": {"eV": 22.88, "difference_eV": 0.0, "difference_%": 0.0}}, "structure": {"about": "In Å, with atoms counted from 0.", "cell": [[12.048, 0.0, 0.0], [-0.184, 12.041, 0.0], [0.0, 0.0, 25.4]], "symbols": ["O", "Si", "Si", "Si", "O", "Si", "O", "O", "O", "O", "O", "O", "O", "O", "O", "O", "Si", "Si", "Si", "Si", "Si", "O", "O", "O", "O", "O", "H", "H", "O", "O", "H", "H", "H", "H", "Si", "Si", "O", "O", "O", "O", "O", "Si", "O", "O", "Si", "O", "O", "O", "Si", "O", "Si", "O", "Si", "Si", "Si", "Si", "O", "O", "O", "Si", "O", "O", "O", "O", "Si", "O", "O", "O", "O", "Si", "O", "O", "O", "O", "Si", "O", "Si", "O", "Si", "Si", "O", "Si", "Si", "O", "O", "O", "Si", "O", "O", "O", "O", "O", "O", "F", "H", "F", "H", "F", "H", "F", "H", "F", "F", "H", "H", "H", "F", "F", "H", "H", "H"], "positions": [[8.161, 3.645, 3.092], [6.606, 3.958, 3.436], [6.571, 8.685, 3.449], [0.771, 0.764, 3.654], [7.192, 10.182, 3.744], [9.444, 3.98, 4.027], [5.076, 8.57, 4.086], [7.549, 7.546, 4.092], [5.941, 2.668, 4.148], [2.237, 0.405, 4.21], [6.488, 5.182, 4.481], [9.145, 0.083, 4.704], [11.695, 0.874, 4.784], [9.067, 5.368, 4.81], [3.884, 10.753, 4.875], [9.703, 2.679, 4.951], [7.654, 6.183, 4.968], [7.948, 10.878, 5.0], [10.2, 1.178, 5.301], [4.285, 9.267, 5.312], [3.326, 0.06, 5.346], [8.806, 9.659, 5.647], [2.968, 8.441, 5.835], [6.863, 11.426, 6.101], [5.329, 9.28, 6.562], [2.308, 11.819, 6.685], [5.891, 4.253, 2.189], [6.495, 8.504, 2.0], [0.771, 2.226, 2.933], [0.269, 11.59, 2.618], [10.634, 4.226, 3.212], [2.94, 4.14, 3.884], [1.397, 2.37, 2.221], [11.44, 11.547, 2.236], [2.922, 4.256, 5.343], [5.319, 2.526, 5.633], [4.442, 1.175, 5.644], [2.761, 5.824, 5.678], [4.324, 3.751, 5.978], [1.725, 3.378, 6.022], [7.331, 6.425, 6.531], [2.844, 7.069, 6.68], [6.532, 2.576, 6.685], [10.229, 1.08, 6.924], [9.15, 9.519, 7.264], [4.179, 7.067, 7.611], [10.644, 9.974, 7.668], [11.6, 3.218, 7.497], [1.169, 3.175, 7.536], [9.002, 7.98, 7.717], [6.998, 11.544, 7.72], [8.897, 3.172, 7.859], [5.044, 8.408, 7.935], [7.707, 7.055, 7.962], [10.305, 2.347, 7.955], [7.426, 2.483, 8.022], [1.538, 6.999, 7.652], [7.742, 0.915, 8.264], [8.065, 10.396, 8.107], [2.064, 0.223, 8.164], [1.773, 1.825, 8.204], [0.535, 11.494, 8.517], [6.461, 7.937, 8.529], [1.679, 4.445, 8.411], [11.393, 10.529, 8.99], [5.56, 11.423, 8.428], [4.179, 9.329, 8.961], [8.021, 5.94, 9.077], [3.063, 11.823, 9.189], [1.277, 5.938, 8.838], [6.589, 3.113, 9.237], [0.009, 9.326, 9.866], [10.554, 1.921, 9.479], [10.398, 11.39, 9.911], [4.374, 10.895, 9.381], [11.821, 6.007, 9.408], [5.844, -1.802, 12.078], [9.759, 5.491, 10.995], [10.61, 0.793, 10.64], [8.21, 5.83, 10.684], [2.202, 15.12, 11.334], [6.183, 3.574, 10.728], [0.128, 8.817, 11.378], [4.782, 10.958, 10.939], [5.993, -3.388, 11.907], [12.044, 1.063, 11.386], [11.282, 5.949, 10.935], [-0.475, 7.353, 11.663], [4.722, 4.244, 10.813], [9.213, 12.974, 11.686], [7.94, 7.245, 11.434], [7.254, 4.669, 11.246], [4.127, 6.798, 11.976], [7.313, -1.199, 12.018], [5.063, 7.941, 11.947], [12.132, 4.843, 11.706], [7.075, 7.715, 11.596], [5.242, -1.404, 13.478], [8.518, 12.305, 11.738], [2.222, 6.329, 10.064], [12.147, 0.675, 12.263], [-2.535, 8.978, 10.699], [-0.427, 9.85, 12.432], [1.53, 15.748, 11.633], [4.37, 5.949, 11.547], [3.269, 7.045, 11.605], [1.687, 8.723, 11.696], [6.257, 2.297, 11.661], [1.702, 14.337, 11.06], [3.7, 15.764, 10.929], [8.883, 8.322, 11.059]], "held_atoms": [0, 1, 2, 3, 4, 5, 6, 7, 8, 9, 10, 11, 12, 13, 14, 15, 16, 17, 18, 19, 20, 21, 22, 23, 24, 25, 26, 27, 28, 29, 30, 31, 32, 33], "kicked_atoms": [82], "direction_of_the_kick": [0, 0, 1], "moves_of_over_0.2_Å_by_the_end_of_the_trial_at_28.49_eV": {"O 39": [0.03, 0.31, 0.4], "Si 48": [-0.18, 0.2, 0.26], "O 56": [0.0, 0.13, 0.3], "O 60": [-0.07, 0.16, 0.14], "O 63": [-0.65, 0.17, 0.42], "O 67": [0.22, 0.11, 0.07], "Si 69": [0.13, 0.19, 0.41], "O 71": [0.15, 0.07, -0.15], "O 75": [0.6, 0.48, 1.05], "O 77": [0.19, 0.17, 0.21], "Si 79": [0.19, 0.09, 0.05], "O 80": [0.3, -0.03, -0.06], "Si 81": [0.22, 0.1, 0.07], "Si 82": [1.09, -2.28, 5.37], "O 85": [-0.18, -0.13, 0.17], "Si 86": [0.21, -0.17, 0.71], "O 87": [0.03, -0.93, 1.42], "O 88": [0.29, 0.21, 0.19], "O 89": [-0.17, 0.19, -0.17], "O 91": [0.27, 0.04, 0.03], "O 92": [0.05, -0.04, 0.27], "F 95": [0.01, -0.55, 0.04], "H 98": [-0.17, 0.21, -0.08], "F 99": [0.66, -0.17, -0.22], "H 100": [-0.37, 0.28, 0.24], "F 101": [0.23, -0.18, -0.13], "F 102": [-1.35, 3.2, 3.86], "H 103": [0.09, -0.32, -0.14], "H 104": [0.17, 0.02, 0.23], "H 105": [0.03, -0.19, 0.26], "F 106": [-0.81, -1.41, 6.97], "F 107": [0.22, 0.08, 0.03], "H 108": [0.65, -0.11, -0.2], "H 109": [0.28, 0.22, 0.12]}}, "run_times": ["r²SCAN relaxation in VASP (111 atoms): 805 s on 32 vCPUs (AMD EPYC).", "single point in VASP (r²SCAN), 6 runs (108 to 111 atoms): 77 to 2,230 s each on 32 vCPUs (AMD EPYC, Intel Xeon).", "single points of a free atom or molecule in VASP, in several spin states (r²SCAN), 3 runs (1 to 2 atoms): 33 to 59 s each on 16 vCPUs (AMD EPYC, Intel Xeon).", "a leg of a r²SCAN trajectory in VASP, 30 runs (111 atoms): 1,461 to 6,265 s each on 32 vCPUs (AMD EPYC, Intel Xeon).", "single points in VASP (r²SCAN, r²SCAN+rVV10, PBEsol, RPBE), 2 runs (110 to 111 atoms): 99 to 1,206 s each on 32 vCPUs (AMD EPYC).", "single points of a free atom or molecule in VASP, in several spin states (r²SCAN, r²SCAN+rVV10, PBEsol, RPBE) (1 atoms): 51 s on 16 vCPUs (AMD EPYC).", "r²SCAN single point in VASP, with Bader's charges by critic2 (111 atoms): 96 s on 32 vCPUs (Intel Xeon).", "single points in VASP (r²SCAN, HSE06), 2 runs (110 to 111 atoms): 424 to 1,955 s each on 32 vCPUs (AMD EPYC, Intel Xeon).", "single points of a free atom or molecule in VASP, in several spin states (r²SCAN, HSE06) (1 atoms): 46 s on 16 vCPUs (AMD EPYC)."]}